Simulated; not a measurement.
{"formula": "SrAcPd2", "space_group": "Amm2", "property": "relaxed structure and formation energy", "method": {"name": "r²SCAN", "program": "dft", "known_error": "On alloys and other crystals with few anions or none in our tests, it missed measured formation enthalpies by 0.05 eV per atom and volumes by 1.5% on average."}, "notes": ["A learned potential took the relaxation's first steps, and DFT finished it. No distortion of lower symmetry was looked for, except any that an order of spins or orbitals brings, so the crystal may be unstable against one.", "The values with spin–orbit coupling rest on a further run, with no atom moved. All the others leave it out.", "The hull is built from a list of measured and predicted phases of these elements, in the same method. Most of those were relaxed by a learned potential and then loosely by DFT, which in a few left the potential's cell as it was.", "In our tests the cohesive energies of 22 transition metals missed by 0.4 eV per atom on average, and a compound carries its elements' errors in proportion.", "The states at the Fermi level are averaged over about 0.1 eV.", "A label such as Pd1 counts that element's sites, in the structure's order.", "The formation energy is relative to fcc Sr (ferromagnetic in r²SCAN, unlike the real metal; the moments lower that metal by about 8 meV per Sr atom), fcc Ac and fcc Pd (ferromagnetic in r²SCAN, unlike the real metal; the moments lower that metal by about 10 meV per Pd atom).", "Our list of phases has no other structure of this formula, so none was compared.", "Actinium has no stable isotope, so this crystal is radioactive."], "structure": {"cell": {"a": 4.604, "b": 4.173, "c": 11.539}, "sites": [["Sr", "2a", 0, 0, 0], ["Ac", "2b", 0.5, 0, 0.2723], ["Pd", "2a", 0, 0, 0.7188], ["Pd", "2b", 0.5, 0, 0.5619]], "relaxed_in": "r²SCAN", "before_relaxation": {"source": "a calculated one from the Alexandria database", "space_group": "Amm2", "cell": {"a": 4.644, "b": 4.179, "c": 11.575}, "sites": [["Sr", "2a", 0, 0, 0], ["Ac", "2b", 0.5, 0, 0.273], ["Pd", "2a", 0, 0, 0.72], ["Pd", "2b", 0.5, 0, 0.562]]}}, "values": {"formation_energy_eV_per_atom": -0.736, "energy_above_hull_meV_per_atom": 0, "cohesive_energy_eV_per_atom": 4.12, "band_gap_eV": 0.0, "states_at_fermi_level_per_eV_per_atom": 0.52, "unenhanced_sommerfeld_coefficient_mJ_per_K2_per_mol_of_atoms": 1.22, "density_g_per_cm3": 7.9, "volume_Å3_per_atom": 27.71, "magnetic_order": "none", "formation_energy_with_spin_orbit_eV_per_atom": -0.737, "band_gap_with_spin_orbit_eV": 0.0, "states_at_fermi_level_with_spin_orbit_per_eV_per_atom": 0.52, "dimensions_of_bonding": 3, "is_polar": true, "nearest_neighbours_Å": {"Pd–Pd": 2.93, "Ac–Pd": 3.17, "Sr–Pd": 3.19}, "neighbours": {"Sr": "7 Pd (4 at 3.19, 1 at 3.24 and 2 at 3.28 Å) and 6 Ac (2 at 3.90 and 4 at 4.07 Å)", "Ac": "7 Pd (4 at 3.17, 2 at 3.20 and 1 at 3.34 Å), 6 Sr (2 at 3.90 and 4 at 4.07 Å) and 2 Ac at 4.17 Å", "Pd1": "2 Pd at 2.93 Å, 4 Ac at 3.17 Å and 3 Sr (1 at 3.24 and 2 at 3.28 Å)", "Pd2": "2 Pd at 2.93 Å, 4 Sr at 3.19 Å and 3 Ac (2 at 3.20 and 1 at 3.34 Å)"}, "lowest_mixture_of_other_formulas": [{"formula": "AcPd", "space_group": "Cmcm", "share_of_atoms": 0.5, "formation_energy_eV_per_atom": -0.834, "structure_is_by_analogy": true}, {"formula": "SrPd", "space_group": "Cmcm", "share_of_atoms": 0.5, "formation_energy_eV_per_atom": -0.606, "structure_is_from": "the Materials Project"}], "energy_above_that_mixture_meV_per_atom": -16}, "notes_on_the_results": {"notes": ["The relaxed crystal is itself among the listed phases, one from OQMD.", "No lower state came from starting with parallel spins."]}, "run_times": {"relaxation_and_ground_state": ["The learned potential PET-MAD, first guess at the structure, which DFT may not use (4 atoms): 8 s on 4 vCPUs (AMD EPYC).", "r²SCAN single point, 4 runs (4 atoms): from 7 s (270 k-points, light settings) to 28 s (270 k-points, spin-polarised, light settings) on 4 vCPUs (AMD EPYC), summing to 72 s.", "r²SCAN relaxation (4 atoms, 420 k-points, 6 steps): 57 s on 4 vCPUs (AMD EPYC).", "r²SCAN relaxation (4 atoms, 1,920 k-points, 6 steps): 68 s on 16 vCPUs (AMD EPYC).", "r²SCAN single point with band energies (4 atoms, 420 k-points, bands at 318 k-points): 33 s on 4 vCPUs (AMD EPYC).", "r²SCAN single point with density of states (4 atoms, 1,500 k-points): 54 s on 4 vCPUs (AMD EPYC).", "r²SCAN+SOC single point with density of states (4 atoms, 1,500 k-points): 66 s on 16 vCPUs (AMD EPYC).", "Together these used 51 vCPU-minutes."]}}